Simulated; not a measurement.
{"formula": "Ta2O5", "space_group": "C2/c", "property": "surface energy and band edges", "of": {"face": "(0 0 1)", "termination": "O, with O at 0.82 Å beneath it as cut"}, "method": {"name": "r²SCAN on a slab, with HSE06 for the band edges that are marked so", "program": "dft", "known_error": "In our tests on ten faces, ionisation energies were on average 0.4 eV off in HSE06 and 0.8 in r²SCAN, and up to 1.1 and 1.7 too low (MgO), and seven faces' affinities 0.3 and 0.4 eV off on average, and up to 0.9 and 1.2; the surface energy is untested."}, "notes": ["The cut isn't flat, but goes round some atoms.", "The cut breaks 12.8 Ta–O (1.99 to 2.15 Å) bonds per nm², for the two new faces together.", "The slab is bare and stoichiometric. A learned potential (PET-OMat) chose its cut and starting positions, from which r²SCAN relaxed it, with its middle held. A reconstruction may have been missed.", "The values leave out spin–orbit coupling.", "The remaining notes are on the crystal's structure and ground state.", "In a wide-gap oxide of Ti, V, Nb, Ta, Mo or W, the gap in r²SCAN is typically 0 to 15% below the measured edge of absorption, by our tests."], "values": {"surface_energy_J_per_m2": 1.23, "ionisation_energy_eV": 8.26, "electron_affinity_eV": 4.59, "ionisation_energy_hse06_eV": 9.05, "electron_affinity_hse06_eV": 4.32, "gap_at_face_eV": 3.67, "tensile_surface_stress_averaged_over_directions_N_per_m": 2.2, "outer_atoms_move_out_from_slab_middle_A": {"O": 0.09}}, "measured": ["Measured on Ta2O5 (phase not stated): electron affinity 3.3 eV."], "structure": {"cell": {"a": 12.82, "b": 4.867, "c": 5.534, "beta": 103.83}, "sites": [["Ta", "8f", 0.1402, 0.2463, 0.2654], ["O", "4e", 0, 0.1031, 0.25], ["O", "8f", 0.1102, 0.4453, 0.9751], ["O", "8f", 0.2049, 0.0706, 0.6275]], "relaxed_in": "r²SCAN", "starting_structure": "a calculated one from the Open Quantum Materials Database", "slab": {"atoms": 42, "thickness_A": 16.1, "surface_cell": {"a": 4.87, "b": 6.86, "gamma": 69.2}}}, "ground_state": {"method": "r²SCAN", "program": "dft", "energy_above_hull_meV_per_atom": 0, "magnetic_order": "none"}, "run_times": {"this_property": ["The learned potential PET-OMat, first guess at the structure, which DFT may not use (14 atoms): 9 s on 4 vCPUs (AMD EPYC).", "The learned potential PET-OMat, screening and relaxations of candidate slabs, 3 runs (at most 128 atoms): from 91 s (1 face) to 8.8 min (16 faces) on 16 vCPUs, summing to 17 min.", "r²SCAN relaxation in a fixed cell (28 atoms, 12 k-points, cell with vacuum, 5 steps): 5 s on one H100 GPU.", "r²SCAN relaxation in a fixed cell, 5 runs (12 k-points, cell with vacuum): from 20 s (42 atoms, 3 steps) to 5.0 min (42 atoms, 7 steps) on 16 vCPUs, summing to 10 min.", "r²SCAN single point, 6 runs: from 5 s (14 atoms, 80 k-points) to 20 s (28 atoms, 9 k-points, cell with vacuum) on 4 vCPUs, summing to 77 s.", "r²SCAN single point, 6 runs (cell with vacuum): from 7 s (28 atoms, 15 k-points) to 56 s (70 atoms, 15 k-points) on 16 vCPUs (AMD EPYC), summing to 1.9 min.", "r²SCAN single point with band energies, 3 runs (cell with vacuum): from 29 s (42 atoms, 20 k-points, bands at 28 k-points) to 2.3 min (70 atoms, 15 k-points, bands at 29 k-points) on 16 vCPUs (AMD EPYC), summing to 3.4 min.", "r²SCAN single point with band energies, 2 runs (14 atoms, bands at 1 k-point): 4 s (48 k-points) and 12 s (36 k-points) on 4 vCPUs.", "HSE06 single point with band energies (14 atoms, 36 k-points, bands at 4 k-points): 53 s on 16 vCPUs (Intel Xeon).", "HSE06 single point, 3 runs (cell with vacuum): from 1.7 min (28 atoms, 6 k-points) to 6.4 min (42 atoms, 6 k-points) on 16 vCPUs, summing to 11 min.", "Together these used 12 vCPU-hours and 5 s of an H100.", "These runs were for 3 cuts of its faces together."]}}